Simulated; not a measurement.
{"formula": "ZnP", "space_group": "Pbca", "property": "Seebeck coefficient against doping and temperature", "of": {"carriers": "electrons"}, "method": {"name": "Boltzmann equation at a constant relaxation time, on HSE06's bands with spin–orbit coupling, as our own script fitted them to its levels and r²SCAN's", "program": "The DFT code and BoltzTraP2 26.3.1", "known_error": "In our only tests with gaps over 1 eV in r²SCAN, on three oxides and TiCoSb, whose gaps reach 2.2 eV, it fell short of all 14 measured coefficients, typically by a third."}, "notes": ["BoltzTraP2 interpolated the bands from 463 k-points that symmetry leaves distinct, and misses further points near the edges by about 4 meV.", "Each mass is that of one parabolic band with as many electrons and the same conductivity or Seebeck coefficient.", "The values without an axis are for grains of all orientations side by side.", "While one sign of carrier conducts, the coefficient depends on how the relaxation time changes with energy, and not on its length. The second set of values has scattering in proportion to the density of states, which in doped crystals missed measurements by more, nearly always falling short, and sometimes had the wrong sign.", "The highest power factor is sought among the dopings of 10¹⁷ to 10²¹ per cm³ that give the coefficient the carriers' own sign, and leave the Fermi level within 0.5 eV of the gap.", "Doping only moves the Fermi level in the static crystal's bands, which is crude at 10²¹ per cm³. Phonon drag and polarons are left out, and whether the crystal can be so doped or so heated isn't calculated."], "caution": "Some of these results are doubtful; see the notes after them.", "values": {"net_doping_per_cm3": [1e+18, 1e+19, 1e+20, 1e+21], "seebeck_coefficient_microvolt_per_K": {"300 K": [-528, -333, -153, -40], "600 K": [-621, -423, -231, -79], "900 K": [-674, -476, -282, -113]}, "seebeck_coefficient_with_scattering_by_density_of_states_microvolt_per_K": {"300 K": [-430, -246, -107, -14], "600 K": [-553, -357, -176, -32], "900 K": [-609, -412, -221, -53]}, "seebeck_coefficient_by_axis_microvolt_per_K": {"a": {"300 K": [-526, -331, -154, -39], "600 K": [-621, -423, -231, -78], "900 K": [-673, -476, -281, -111]}, "b": {"300 K": [-532, -338, -160, -42], "600 K": [-630, -432, -240, -82], "900 K": [-682, -484, -289, -114]}, "c": {"300 K": [-524, -328, -144, -38], "600 K": [-608, -410, -218, -76], "900 K": [-664, -466, -272, -115]}}, "conductivity_over_relaxation_time_1e18_per_ohm_m_s": {"300 K": [0.089, 0.89, 9.1, 78], "600 K": [0.087, 0.87, 8.6, 75], "900 K": [0.081, 0.81, 8.0, 69]}, "conductivity_over_relaxation_time_by_axis_1e18_per_ohm_m_s": {"a": {"300 K": [0.081, 0.81, 8.1, 70], "600 K": [0.079, 0.79, 7.8, 67], "900 K": [0.073, 0.73, 7.2, 62]}, "b": {"300 K": [0.099, 1.0, 10, 100], "600 K": [0.1, 1.0, 10, 99], "900 K": [0.1, 1.0, 10, 91]}, "c": {"300 K": [0.087, 0.88, 8.8, 60], "600 K": [0.08, 0.79, 7.7, 58], "900 K": [0.07, 0.7, 6.8, 55]}}, "undoped_seebeck_coefficient_microvolt_per_K": {"900 K": -156}, "undoped_seebeck_coefficient_with_scattering_by_density_of_states_microvolt_per_K": {"900 K": 255}, "undoped_seebeck_coefficient_by_axis_microvolt_per_K": {"a": {"900 K": -89}, "b": {"900 K": -480}, "c": {"900 K": 72}}, "undoped_conductivity_over_relaxation_time_1e18_per_ohm_m_s": {"900 K": 0.0021}, "undoped_conductivity_over_relaxation_time_by_axis_1e18_per_ohm_m_s": {"a": {"900 K": 0.0021}, "b": {"900 K": 0.0021}, "c": {"900 K": 0.0023}}, "undoped_carriers_of_each_sign_per_cm3": {"900 K": 1.5e+16}, "fermi_level_above_the_conduction_band_bottom_eV": {"300 K": [-0.08, -0.02, 0.07, 0.27], "600 K": [-0.23, -0.11, 0.03, 0.26], "900 K": [-0.4, -0.22, -0.03, 0.23]}, "conductivity_mass_in_electron_masses": {"300 K": [0.32, 0.32, 0.31, 0.36], "600 K": [0.32, 0.32, 0.33, 0.38], "900 K": [0.35, 0.35, 0.35, 0.41]}, "seebeck_mass_in_electron_masses": {"300 K": [1.3, 1.3, 1.4, 1.4], "600 K": [1.3, 1.3, 1.3, 1.4], "900 K": [1.4, 1.4, 1.4, 1.4]}, "highest_power_factor_over_relaxation_time_1e10_W_per_m_K2_s": {"300 K": 21, "600 K": 55, "900 K": 93}, "doping_at_that_power_factor_per_cm3": {"300 K": 1e+20, "600 K": 3e+20, "900 K": 6e+20}, "seebeck_coefficient_at_that_power_factor_microvolt_per_K": {"300 K": -134, "600 K": -142, "900 K": -149}, "gap_of_these_bands_eV": 1.41}, "structure": {"cell": {"a": 5.404, "b": 6.97, "c": 7.292}, "sites": [["Zn", "8c", 0.0305, 0.1186, 0.1359], ["P", "8c", 0.1309, 0.5675, 0.9052]], "relaxed_in": "r²SCAN", "starting_structure": "a calculated one, made by putting other elements into a structure from the Materials Project or the Crystallography Open Database and relaxing it with the learned potential PET-OMat"}, "ground_state": {"method": "r²SCAN", "program": "dft", "energy_above_hull_meV_per_atom": 43, "magnetic_order": "none"}, "notes_on_the_results": {"notes": ["The bands are r²SCAN's, corrected by a fit to HSE06's own levels at 50 k-points. Near the edges the fit misses a point that is left out of it by about 8 meV, on average.", "The bands have a gap of 1.41 eV, against a gap of 1.06 eV in r²SCAN with spin–orbit coupling.", "Within 0.3 eV of their bottom, the conduction bands have minima at a point near k = (0, 0, 0.38) (2 valleys) and at a point near k = (0.29, 0.27, 0.12) (8 valleys, 0.03 eV higher). Here k is in the reciprocal axes of the conventional cell. Valleys with a barrier of under 15 meV between them count as one.", "The undoped values hang on the gap, and the coefficient above all on the assumption that electrons and holes have the same relaxation time. At 900 K the two sets disagree even in its sign, so the bands alone don't settle it. At 900 K they hold only for a perfect crystal, since a real one's defects can outnumber so few carriers. At 300 and 600 K the gap is too wide for the sums to give them.", "The remaining notes are on the crystal's structure and ground state.", "At its size, the gap in r²SCAN is typically 20 to 40% too narrow, by our tests, and can be under half the real one."]}, "run_times": {"this_property": ["r²SCAN+SOC single point with band energies, 8 runs (16 atoms, 48 k-points): from 8 s (bands at 8 k-points) to 63 s (bands at 87 k-points) on 16 vCPUs, summing to 3.8 min.", "Gaussian-process model of a hybrid's correction to the bands, 4 runs: 2 s each on 4 vCPUs (AMD EPYC), summing to 8 s.", "HSE06+SOC single point with band energies, 4 runs (16 atoms, 3×3×3 k-mesh, light settings): from 61 s (bands at 9 k-points) to 1.8 min (bands at 12 k-points) on 32 vCPUs (Intel Xeon), summing to 5.8 min.", "BoltzTraP2, band interpolation and Boltzmann transport (16 atoms, 11 bands, 463 irreducible k-points): 17 s on 4 vCPUs (AMD EPYC).", "BoltzTraP2, band interpolation and search for valleys (16 atoms, 11 bands, 463 irreducible k-points): 14 s on 4 vCPUs (AMD EPYC).", "Together these used 4.2 vCPU-hours."]}}